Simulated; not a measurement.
{"material": "amorphous Al₂O₃", "defect": "Yb in place of Al", "method": "These results are calculated by density functional theory, in the hybrid HSE06 unless a key names another functional. The film is modelled by 6 periodic cells, with no surface, which were chosen from 8 for a low energy and a wide gap. First the learned potential PET-MAD-S 1.6 quenched them from the melt at about 60 K/ps, with springs to keep hot anions from pairing. r²SCAN then aged each by keeping whichever of over 100 local disturbances lowered it, and r²SCAN+rVV10 relaxed it to zero stress. Plain r²SCAN then relaxed its atoms once more. Each site is a random Al atom of a cell. The film only relaxes about the defect, and isn't melted or annealed with it, so an impurity that was there during growth may be bonded otherwise. Our plane-wave PAW DFT code relaxed each charge at fixed volume and spin, first in r²SCAN (500 eV) from distorted starts and from the neighbouring charges' structures, and then in HSE06 (450 eV) from the best of those, at the k-point (¼, ¼, ¼), with Γ too for the band edges. Spin–orbit coupling and zero-point motion are left out. Charged cells have Kumagai and Oba's correction, and vertical levels that of Gake et al., both in our own code, with the film's dielectric constants from perturbation theory in r²SCAN, at Γ in one to three of its cells.", "known_error": "In our tests, mostly on vacancies, H and main-group guests in oxides and nitrides, a site's thermodynamic level in HSE06 moved by 0.05 eV in VASP at the same structures (root mean square), by 0.2 in a cell four times as large, and by 0.2 with 60% more starts, which moved a mean of six sites by 0.1. Most hardly moved, and a few by 1 eV or more. Those starts moved HSE06's vertical levels by 0.4 eV, and formation energies in both HSE06 and r²SCAN by 0.2, apart from two sites in Si₃N₄. Where we compared them, HSE06's gaps of such cells lay from about 1.5 eV under measured ones (SiO₂ and AlN) to about 1 over (Nb₂O₅), so whether a level near an edge is in a real film's gap isn't settled.", "check_against_measurements": "In HSE06, eleven vertical levels in amorphous oxides were 0.9 eV from measured absorption, photoemission and detrapping energies (root mean square), which misses our bar of 0.6, though an absorption also has the attraction that these leave out. The error in a change was 1.2 eV, against 2.1 for predicting none. HSE06's thermodynamic levels in two silicate glasses failed against redox potentials in melts: under 80% of pairs were in order, and changes were worse than predicting none. A melt compensates each charge and these cells don't, and the errors follow the defect's charge, by about 1 eV for each unit.", "warnings": ["Where a relaxed state has an unpaired hole on the film's anions, its spin was only tried parallel to the 4f shell's."], "definitions": "A level is the Fermi level at which two relaxed charges are equal in energy, whatever barrier lies between them. A vertical level keeps the atoms of its first charge, and has no attraction between electron and hole. Each method's edges are its own highest filled and lowest empty levels of the same cell with nothing added. They can be tail states, and they and the film's own traps can lie on the miscoordinated atoms that a fast quench leaves. U is the level at which a charge gains an electron less that at which it loses one. It is given only at sites where every carrier is on or beside the defect, and the spin on the Yb changes in both steps with no bond between anions made or broken, so its mean needn't be the difference of the mean levels. A carrier counts as spread if under about half of it lies in a sphere of 15 atoms' volume. So small a cell can't hold a shallow, hydrogen-like state. A state with no unpaired electron is spin-restricted. Each method has its own state of each charge, which is the lowest that it found, except that one with a spread carrier has to be 0.7 eV lower to count, and one with a carrier trapped elsewhere 0.5 eV. Charges that weren't tried can be lower, as the film itself can trap further carriers. A bond is any contact within 0.45 Å of the covalent radii's sum that no third atom bridges at over 80°. Formation energies have the Fermi level at the method's own valence edge, and exchange atoms with fcc Yb and fcc Al. They leave out what the glass itself gained, where undoing the defect shows a gain. If the Yb held all the change, its formal valence would be the charge plus 3.", "charges_tried": ["+1", "0", "−1"], "sites": 6, "levels": [{"charges": "+1/0", "above_valence_edge_in_hse06_ev": {"mean": 0.59, "standard_deviation": 0.34, "sites": 6}, "below_conduction_edge_in_hse06_ev": {"mean": 4.87, "standard_deviation": 0.26, "sites": 6}, "above_valence_edge_by_site_in_hse06_ev": [0.91, 0.53, 0.94, 0.44, 0.68, 0.03], "above_valence_edge_where_all_carriers_are_on_or_beside_the_defect_in_hse06_ev": {"mean": 0.51, "standard_deviation": 0.37, "sites": 4}, "above_valence_edge_in_r2scan_ev": {"mean": -0.08, "standard_deviation": 0.18, "sites": 6}, "notes_on_hse06": ["At 4 of the 6 sites the spin changes on the atoms beside the Yb, and hardly on the Yb itself.", "At 2 of the 6 sites a carrier lies mainly on the film's atoms beyond the defect's first neighbours at charge +1, in a trap that the film has anyway or that the defect made."]}, {"charges": "0/−1", "above_valence_edge_in_hse06_ev": {"mean": 4.77, "standard_deviation": 0.35, "sites": 6}, "below_conduction_edge_in_hse06_ev": {"mean": 0.69, "standard_deviation": 0.31, "sites": 6}, "above_valence_edge_by_site_in_hse06_ev": [5.26, 4.7, 4.41, 4.87, 5.0, 4.37], "above_valence_edge_in_r2scan_ev": {"mean": 3.42, "standard_deviation": 0.34, "sites": 6}}], "vertical_levels": [{"from_charge": "+1", "to_charge": "0", "above_valence_edge_in_hse06_ev": {"mean": 2.48, "standard_deviation": 0.61, "sites": 4}, "below_conduction_edge_in_hse06_ev": {"mean": 2.94, "standard_deviation": 0.46, "sites": 4}, "above_valence_edge_by_site_in_hse06_ev": [3.22, null, null, 2.45, 2.53, 1.72], "notes_on_hse06": ["At 2 of the 6 sites there is no value, as a carrier lay away from the defect, the orbital nearest the gap wasn't the defect's, the changed state wasn't found on it, or a calculation failed. The mean leaves such sites out."]}, {"from_charge": "0", "to_charge": "−1", "above_valence_edge_in_hse06_ev": {"mean": 6.05, "standard_deviation": 0.35, "sites": 6}, "below_conduction_edge_in_hse06_ev": {"mean": -0.59, "standard_deviation": 0.32, "sites": 6}, "above_valence_edge_by_site_in_hse06_ev": [6.42, 6.26, 5.65, 6.09, 6.29, 5.58], "notes_on_hse06": ["At all 6 sites it lies within the conduction band."]}, {"from_charge": "−1", "to_charge": "0", "above_valence_edge_in_hse06_ev": {"mean": 3.39, "standard_deviation": 0.39, "sites": 6}, "below_conduction_edge_in_hse06_ev": {"mean": 2.08, "standard_deviation": 0.37, "sites": 6}, "above_valence_edge_by_site_in_hse06_ev": [3.97, 2.99, 3.13, 3.54, 3.61, 3.07]}], "states_in_hse06": [{"charge": "+1", "sites_by_where_its_carriers_lie": {"on or beside the defect": 4, "some trapped elsewhere in the film": 2}, "sites_where_it_is_the_lowest_of_the_charges_tried_somewhere_in_the_gap": 6, "sites_by_unpaired_electrons": {"2": 6}, "sites_by_element_with_most_spin": {"Yb": 6}, "sites_where_a_start_failed_so_that_the_lowest_state_may_be_missed": 3, "the_guests_spin_and_bonds_are_of": "the 4 of these sites with no carrier elsewhere", "spin_on_the_added_Yb_where_the_state_has_unpaired_electrons": {"mean": 0.98, "standard_deviation": 0.0, "sites": 4}, "bonds_of_the_added_Yb": {"O": {"mean_number": 5.5, "mean_length_angstrom": 2.22}}, "formation_energy_in_r2scan_ev": {"mean": 0.65, "standard_deviation": 0.52, "sites": 6}}, {"charge": "0", "sites_by_where_its_carriers_lie": {"on or beside the defect": 6}, "sites_where_it_is_the_lowest_of_the_charges_tried_somewhere_in_the_gap": 6, "sites_by_unpaired_electrons": {"1": 6}, "sites_by_element_with_most_spin": {"Yb": 6}, "spin_on_the_added_Yb_where_the_state_has_unpaired_electrons": {"mean": 0.98, "standard_deviation": 0.0, "sites": 6}, "bonds_of_the_added_Yb": {"O": {"mean_number": 6.0, "mean_length_angstrom": 2.24}}, "formation_energy_in_r2scan_ev": {"mean": 0.57, "standard_deviation": 0.44, "sites": 6}}, {"charge": "−1", "sites_by_where_its_carriers_lie": {"on or beside the defect": 6}, "sites_where_it_is_the_lowest_of_the_charges_tried_somewhere_in_the_gap": 6, "sites_by_unpaired_electrons": {"0": 6}, "bonds_of_the_added_Yb": {"O": {"mean_number": 5.7, "mean_length_angstrom": 2.34}}, "formation_energy_in_r2scan_ev": {"mean": 3.99, "standard_deviation": 0.66, "sites": 6}}], "film": {"cells": 6, "atoms_in_a_cell": {"Al": 44, "O": 66}, "atoms_of_all_its_cells_by_number_of_bonds_in_r2scan": {"Al": {"4": 123, "5": 122, "6": 19}, "O": {"2": 13, "3": 342, "4": 41}}, "density_in_r2scan_rvv10_g_per_cm3": 3.18, "static_dielectric_constant_in_r2scan": 7.95, "electronic_dielectric_constant_in_r2scan": 2.79, "gap_in_hse06_ev": 5.46, "gap_in_r2scan_ev": 4.36, "cells_found_to_trap_one_hole_stably_with_nothing_added_in_hse06": "6 of 6", "level_of_that_hole_above_valence_edge_in_hse06_ev": {"mean": 0.62, "standard_deviation": 0.25, "sites": 6}, "cells_found_to_trap_one_electron_stably_with_nothing_added_in_hse06": "0 of 6"}, "run_times": ["a batch of r²SCAN relaxations in our DFT code, 66 runs (110 atoms): 11 to 6,117 s each on 16 vCPUs (AMD EPYC, Intel Xeon).", "a batch of r²SCAN single points in our DFT code, 6 runs (110 atoms): 9 to 12 s each on 16 vCPUs (AMD EPYC).", "a batch of HSE06 relaxations in our DFT code, 35 runs (110 atoms): 40 to 51,004 s each on 16 vCPUs (AMD EPYC).", "a batch of HSE06 single points in our DFT code, 12 runs (110 atoms): 19 to 9,486 s each on 16 vCPUs (AMD EPYC).", "a step, with no result as it passed its time limit, 2 runs: 54,004 s each on 16 vCPUs (AMD EPYC)."]}